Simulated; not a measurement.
{"formula": "LaY(PO4)2", "space_group": "P-3m1", "property": "refractive index and optical absorption", "method": {"name": "r²SCAN by independent particles, moved to HSE06's gap, without excitons, local fields, phonons or spin–orbit coupling", "program": "dft", "known_error": "In our tests on 54 crystals with direct gaps over 1.2 eV, it missed the refractive index measured below the gap by 3% on average, while Abbe numbers were about a quarter too high, and absorption near the edge was often only half the measured."}, "notes": ["r²SCAN misplaces the f levels of La, so the transitions from or to them are unreliable.", "The onsets share the error of HSE06's gap. In our tests on 19 crystals other than halides to which it gave over 6 eV, HSE06 missed the measured gap, mostly an edge of absorption, by 0.65 eV on average, and was usually too narrow.", "The remaining notes are on the crystal's structure and ground state.", "The gap in r²SCAN is typically 20 to 30% too narrow, by our tests."], "structure": {"cell": {"a": 5.247, "c": 7.218}, "sites": [["La", "1a", 0, 0, 0], ["Y", "1b", 0, 0, 0.5], ["P", "2d", "1/3", "2/3", 0.2096], ["O", "2d", "1/3", "2/3", 0.9989], ["O", "6i", 0.1741, 0.8259, 0.2825]], "relaxed_in": "r²SCAN", "starting_structure": "a calculated one from the Alexandria database"}, "values": {"refractive_index_at_long_wavelengths": 1.68, "electronic_permittivity": 2.82, "refractive_index_at_589_nm": 1.7, "refractive_index_at_589_nm_by_polarisation": {"across c": 1.68, "along c": 1.73}, "birefringence_at_long_wavelengths": 0.042, "birefringence_at_589_nm": 0.042, "abbe_number": 59, "onset_of_direct_absorption_at_1_per_μm_eV": 6.3, "onset_above_band_gap_eV": 0.21, "onset_of_direct_absorption_at_10_per_μm_eV": 6.42, "direct_absorption_at_589_nm_per_μm": 0, "efficiency_of_an_ideal_solar_cell_0.5_μm_thick_by_direct_absorption_percent": 0.0}, "ground_state": {"method": "r²SCAN", "program": "dft", "energy_above_hull_meV_per_atom": 111, "magnetic_order": "none"}, "notes_on_the_results": {"notes": ["Every transition is moved up by 1.41 eV, which makes the least direct gap 6.09 eV, as in HSE06. That is also its band gap.", "The transition across r²SCAN's least direct gap, at A, is forbidden or nearly so: its Kane energy 2|p|²/m is under 0.01 eV. The first transition at that point whose mean Kane energy is 1 eV or more lies 1.61 eV higher.", "The polarisations' onsets lie close together: their spread, from where one reaches 1 per μm to where all do, is 0.01 eV.", "Up to 13 eV, the mean ε₂, smoothed by 0.1 eV, has peaks of 0.92 at 6.9 eV, 2.3 at 8.8 eV, 3.2 at 10.6 eV and 3.7 at 11.4 eV."]}, "run_times": {"this_property": ["HSE06 single point with band energies (12 atoms, 36 k-points, bands at 3 k-points): 11 s on 16 vCPUs (AMD EPYC).", "r²SCAN single point with independent-particle optics (12 atoms, 108 k-points, 95 bands, k·p interpolation between the k-points): 33 s on 4 vCPUs (AMD EPYC).", "r²SCAN single point with independent-particle optics (12 atoms, 108 k-points, 1 k-point for the optics, 41 empty bands): 10 s on 4 vCPUs (AMD EPYC).", "Together these used 5.8 vCPU-minutes."]}}